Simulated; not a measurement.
{"formula": "CdPdBr5", "space_group": "C2/c", "property": "relaxed structure and formation energy", "method": {"name": "r²SCAN+rVV10", "program": "dft"}, "notes": ["The hull is built from a list of measured and predicted phases of these elements, in the same method. Most of those were relaxed by a learned potential and then loosely by DFT, which in a few left the potential's cell as it was.", "In our tests the cohesive energies of 22 transition metals missed by 0.4 eV per atom on average, and a compound carries its elements' errors in proportion.", "A label such as Br1 counts that element's sites, in the structure's order.", "Our list of phases has no other structure of this formula, so none was compared."], "caution": "Some of these results are doubtful; see the notes after them.", "structure": {"cell": {"a": 9.822, "b": 8.593, "c": 9.991, "beta": 112.34}, "sites": [["Cd", "4e", 0, 0.0661, 0.25], ["Pd", "4c", 0.25, 0.25, 0], ["Br", "4e", 0, 0.7458, 0.25], ["Br", "8f", 0.0976, 0.3151, 0.1383], ["Br", "8f", 0.2076, 0.0304, 0.5172]], "relaxed_in": "r²SCAN+rVV10", "before_relaxation": {"source": "a calculated one from the Alexandria database", "space_group": "C2/c", "cell": {"a": 9.991, "b": 9.677, "c": 9.947, "beta": 113.28}, "sites": [["Cd", "4e", 0, 0.0479, 0.25], ["Pd", "4c", 0.25, 0.25, 0], ["Br", "4e", 0, 0.7608, 0.25], ["Br", "8f", 0.1013, 0.2773, 0.1495], ["Br", "8f", 0.2321, 0.0064, 0.5109]]}}, "values": {"formation_energy_eV_per_atom": -0.603, "energy_above_hull_meV_per_atom": 47, "cohesive_energy_eV_per_atom": 2.49, "band_gap_eV": 0.0, "states_at_fermi_level_per_eV_per_atom": 0.08, "unenhanced_sommerfeld_coefficient_mJ_per_K2_per_mol_of_atoms": 0.19, "density_g_per_cm3": 5.27, "volume_Å3_per_atom": 27.86, "magnetic_order": "none", "dimensions_of_bonding": 3, "is_polar": false, "nearest_neighbours_Å": {"Pd–Br": 2.46, "Cd–Br": 2.69}, "neighbours": {"Cd": "5 Br (2 at 2.69 and 3 at 2.75 Å)", "Pd": "6 Br (4 at 2.46 and 2 at 2.76 Å)", "Br1": "1 Cd at 2.75 Å and 2 Pd at 2.76 Å", "Br2": "1 Pd at 2.46 Å and 1 Cd at 2.75 Å (Pd–Br–Cd 116°)", "Br3": "1 Pd at 2.46 Å and 1 Cd at 2.69 Å (Pd–Br–Cd 97°)"}, "shortest_distances_of_other_pairs_Å": {"Cd–Pd": 3.87}, "lowest_mixture_of_other_formulas": [{"formula": "PdBr3", "space_group": "C2/c", "share_of_atoms": 0.571, "formation_energy_eV_per_atom": -0.351, "structure_is_by_analogy": true}, {"formula": "CdBr2", "space_group": "P6_3mc", "share_of_atoms": 0.429, "formation_energy_eV_per_atom": -1.048, "structure_is_from": "the Materials Project"}], "energy_above_that_mixture_meV_per_atom": 47}, "notes_on_the_results": {"notes": ["DFT reaches this structure both by itself and after a learned potential has taken the relaxation's first steps. No distortion of lower symmetry was looked for, except any that an order of spins or orbitals brings, so the crystal may be unstable against one.", "The states at the Fermi level are averaged over about 0.1 eV. Its bands overlap so little that this average may be what gives it most of them, so they and the Sommerfeld coefficient are only rough.", "Through its 5 Br, Cd shares edges with 2 Pd, and corners with 2 Pd. Through its 6 Br, Pd shares edges with 2 Cd, and corners with 2 Cd and 2 Pd (Pd–Br–Pd 179°).", "The formation energy is relative to hcp Cd, fcc Pd (ferromagnetic in r²SCAN+rVV10, unlike the real metal; the moments lower that metal by about 10 meV per Pd atom) and solid Br₂.", "No lower state came from starting with parallel or opposed spins. The first, coarse run had moments, which died in the relaxation.", "It has no gap, as the valence and conduction bands overlap, by at least 0.13 eV.", "Its bands, in r²SCAN+rVV10, touch or overlap only slightly, and that functional can close a real gap."], "on_the_method": {"known_error": "On compounds with a large volume per atom in our tests, it missed measured formation enthalpies by 0.06 eV per atom and volumes by 1.7% on average. Its competing phases and elements may have used any of our builds. Put on one zero, their energies agreed within 0.13 meV per atom in nine of ten, but about one magnetic run in fifty ended in another state."}}, "run_times": {"relaxation_and_ground_state": ["The learned potential PET-MAD, first guess at the structure, which DFT may not use (14 atoms): 15 s on 4 vCPUs (AMD EPYC).", "r²SCAN+rVV10 single point, 10 runs: from 8 s (14 atoms, 30 k-points, spin-polarised) to 25 s (28 atoms, 30 k-points, spin-polarised, light settings) on 16 vCPUs, summing to 2.3 min.", "r²SCAN+rVV10 single point, 2 runs (14 atoms, light settings): 13 s (50 k-points) and 14 s (60 k-points) on 4 vCPUs (Intel Xeon).", "r²SCAN+rVV10 relaxation, 4 runs (14 atoms): from 8 s (45 k-points, 2 steps) to 49 s (120 k-points, spin-polarised, 7 steps) on 16 vCPUs (Intel Xeon), summing to 1.9 min.", "r²SCAN+rVV10 single point with band energies, 3 runs (14 atoms, 128 k-points): from 12 s (bands at 52 k-points) to 26 s (bands at 150 k-points) on 16 vCPUs (Intel Xeon), summing to 53 s.", "Together these used 84 vCPU-minutes."]}}